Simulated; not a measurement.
{"formula": "NiTeSe3", "space_group": "C2/m", "property": "electric field gradients and quadrupole couplings", "method": {"name": "r²SCAN", "program": "our DFT code", "known_error": "In our tests on 74 crystals, 83 quadrupole couplings of various elements lay typically 10% from the measured ones, and within 25% four times in five, though small ones can be far off."}, "notes": ["The gradients are for atoms at rest. Vzz is the tensor's principal value of largest size. A coupling is the size of eQVzz/h, for the isotope's tabulated quadrupole moment Q (Stone, IAEA, INDC(NDS)-0833, 2021). A site's number counts its element's sites in the structure's order.", "Spin–orbit coupling is left out, which can move the gradients at and beside Te. In our tests it moved some heavy elements' by next to nothing, and Bi's in Bi₂Se₃ by over half.", "The gradient at Ni is less sure than the known error says. In our repeats of gradients over 0.3 × 10²¹ V/m² that passed our other checks, our DFT code's and VASP's sizes differed by over a quarter at 17 of 48 sites of Ni and 12 of 44 of Ir, against 4% of all others."], "caution": "Some of these results are doubtful; see the notes after them.", "structure": {"cell": {"a": 16.725, "b": 4.032, "c": 7.192, "beta": 97.56}, "sites": [["Ni", "4i", 0.1701, 0, 0.3882], ["Te", "4i", 0.4266, 0, 0.1281], ["Se", "4i", 0.0297, 0, 0.354], ["Se", "4i", 0.1652, 0, 0.0574], ["Se", "4i", 0.3119, 0, 0.4462]], "relaxed_in": "r²SCAN", "starting_structure": "a calculated one from the Alexandria database"}, "values": {"sites": {"Ni": {"Vzz_1e21_V_per_m2": 7.18, "asymmetry": 0.43, "Vzz_axis": "along a (towards a neighbouring Se)", "isotope": "61Ni", "quadrupole_coupling_size_MHz": 28.1, "highest_NQR_line_MHz": 14.5}, "Te": {"Vzz_1e21_V_per_m2": -39.6, "asymmetry": 0.04}, "Se1": {"Vzz_1e21_V_per_m2": 36.2, "asymmetry": 0.47}, "Se2": {"Vzz_1e21_V_per_m2": -25.9, "asymmetry": 0.13}, "Se3": {"Vzz_1e21_V_per_m2": -12.2, "asymmetry": 0.8}}}, "ground_state": {"method": "r²SCAN", "program": "our DFT code", "energy_above_hull_meV_per_atom": 129, "magnetic_order": "none"}, "notes_on_the_results": {"notes": ["By Löwdin's projections, Ni's d orbitals hold 8.79 electrons, and dxy + dx²−y² − (dxz + dyz)/2 − dz² is +0.24, with z along the axis of Vzz. These counts move charge from anions to cations, so they compare only between sites with like neighbours, and to about 0.03 electron. A positive imbalance makes Vzz more positive, but uneven p orbitals, which aren't counted, often outweigh it.", "At Te, Se1, Se2 and Se3, a coarser mesh of k-points may change the gradient by up to a quarter, or by 0.04 × 10²¹ V/m² where it is small."]}, "run_times": {"this_property": ["Our DFT code, r²SCAN single point with electric field gradients, 2 runs (10 atoms): 23 s (972 k-points) and 40 s (1,600 k-points) on 16 vCPUs (Intel Xeon).", "Our DFT code, r²SCAN single point (10 atoms, 450 k-points): 31 s on 16 vCPUs (Intel Xeon).", "Together these used 25 vCPU-minutes."]}}